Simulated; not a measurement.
{"formula": "Ti2O3", "space_group": "P-1", "property": "a calculation that gave no result", "of": {"calculation": "a swap", "settings": {"elements": "electronegative"}}, "method": {"name": "a swap, for the crystal as relaxed in r²SCAN+U (U = 1.4 eV on Ti)", "program": "dft"}, "notes": ["The remaining notes are on the crystal's structure and ground state.", "A real form can lie above another if it is made at high pressure or temperature. DFT can also misrank two forms, as r²SCAN puts rutile above anatase, and hcp Co above bcc.", "r²SCAN+U can choose the wrong magnetic order, or give one to a crystal that really has none.", "A U can give moments to a compound with one d electron that really has none, as it does the metal SrVO₃, and VO₂, whose ions really pair.", "With a U, an order of the d orbitals can distort a crystal far more than it really does."], "caution": "The crystal's structure or ground state is in some doubt; see the notes after the results.", "structure": {"cell": {"a": 5.15, "b": 5.218, "c": 5.5, "alpha": 118.08, "beta": 90.31, "gamma": 119.2}, "sites": [["Ti", "2i", 0.1432, 0.2901, 0.4471], ["Ti", "2i", 0.3527, 0.7088, 0.056], ["O", "2i", 0.0566, 0.7962, 0.2407], ["O", "2i", 0.2419, 0.8115, 0.7491], ["O", "2i", 0.4601, 0.5027, 0.2542]], "relaxed_in": "r²SCAN+U (U = 1.4 eV on Ti)", "starting_structure": "a measured one from the Crystallography Open Database"}, "ground_state": {"method": "r²SCAN+U", "program": "dft", "energy_above_hull_meV_per_atom": 11, "magnetic_order": "antiferromagnetic", "kind_of_order_is_decided_in_this_method": false}, "notes_on_the_results": {"notes": ["The calculation didn't finish.", "The remaining notes are on the crystal's structure and ground state.", "The crystal's structure is within 0.1 Å of space group C2/c.", "The crystal's relaxation began in space group R-3c with 10 atoms in the primitive cell, and didn't keep that symmetry.", "The crystal lies 11 meV per atom above another structure of this formula, one from OQMD in space group Immm.", "The magnetic order is undecided, since a last start reached a state below the one that is given, and no other orders were tried there.", "Relaxed from the opposed order's symmetrised structure and larger moments, the crystal reaches a state with parallel spins that lies 0.8 meV per Ti below the state that is given, with a gap of about 0.7 eV. So it would distort, and the values are the undistorted crystal's."]}, "run_times": {"this_calculation": ["The learned potential PET-OMat, relaxations of a supercell with an antisite pair (80 atoms, 11 defect positions): 64 s on 16 vCPUs (AMD EPYC).", "r²SCAN+U relaxation in a fixed cell, with its SCF unconverged, 9 runs (80 atoms, 12 k-points, spin-polarised): from 7.5 min to 2.7 h (36 steps) on 16 vCPUs (AMD EPYC), summing to 5.8 h.", "r²SCAN+U relaxation in a fixed cell, 7 runs (80 atoms, 12 k-points, spin-polarised): from 49 min (7 steps) to 4.7 h (35 steps) on 32 vCPUs, summing to 24 h.", "r²SCAN+U relaxation in a fixed cell, 3 runs (80 atoms, 12 k-points, spin-polarised): from 74 min (31 steps) to 2.6 h (41 steps) on 16 vCPUs (AMD EPYC), summing to 5.4 h.", "r²SCAN+U single point, with its SCF unconverged, 11 runs (80 atoms, 12 k-points, spin-polarised): 7.1 to 18 min each on 16 vCPUs, summing to 2.2 h.", "r²SCAN+U single point, 9 runs (80 atoms, 12 k-points, spin-polarised): 8.5 to 29 min each on 32 vCPUs, summing to 2.5 h.", "r²SCAN+U single point, 5 runs (spin-polarised): from 31 s (20 atoms, 48 k-points) to 51 min (80 atoms, 12 k-points) on 16 vCPUs, summing to 82 min.", "r²SCAN+U relaxation in a fixed cell, unfinished, 2 runs (80 atoms, 12 k-points, spin-polarised): 5.0 h each on 32 vCPUs (AMD EPYC).", "Together these used 1401 vCPU-hours."]}}